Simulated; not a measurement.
{"formula": "KSbSe2", "space_group": "P-1", "property": "relaxed structure and ground state", "method": {"name": "SCAN", "program": "VASP 6.6.1", "in_general": "The crystal is relaxed with density functional theory in VASP, a plane-wave PAW code, using SCAN, a meta-GGA functional, with spin. DFT starts from a learned potential's guess (PET-MAD or PET-OMat) where that lies near the starting structure, and from the starting structure too where the guess goes far. A few collinear magnetic orders are tried wherever a moment survives, and the relaxation keeps the starting symmetry unless such an order lowers it. All this is at 0 K, for perfectly ordered crystals, without zero-point energy, spin–orbit coupling, a Hubbard U or long-range dispersion forces. VASP gives the energies, forces and stresses, and our own optimiser moves the atoms and the cell, with the stress corrected for the finite cutoff."}, "values": {"volume_Å3_per_atom": 31.07, "density_g_per_cm3": 4.26, "formation_energy_eV_per_atom": -0.761, "band_gap_eV": 1.63, "least_direct_gap_eV": 1.64, "magnetic_order": "none"}, "structure": {"cell": {"a": 6.494, "b": 6.477, "c": 12.499, "alpha": 98.61, "beta": 99.08, "gamma": 102.68}, "sites": [["K", "2i", 0.059, 0.3184, 0.1518], ["K", "2i", 0.4236, 0.7314, 0.5909], ["Sb", "2i", 0.0769, 0.1953, 0.6474], ["Sb", "2i", 0.4948, 0.776, 0.0886], ["Se", "2i", 0.0599, 0.2165, 0.4059], ["Se", "2i", 0.1001, 0.215, 0.8776], ["Se", "2i", 0.4772, 0.8176, 0.8651], ["Se", "2i", 0.4895, 0.2534, 0.6738]], "relaxed_in": "SCAN", "starting_structure": "a measured one from the Crystallography Open Database", "before_relaxation": {"space_group": "P-1", "cell": {"a": 6.445, "b": 6.45, "c": 12.481, "alpha": 99.25, "beta": 99.44, "gamma": 103.16}, "sites": [["K", "2i", 0.0637, 0.3241, 0.1536], ["K", "2i", 0.4159, 0.7264, 0.5868], ["Sb", "2i", 0.0792, 0.1955, 0.6512], ["Sb", "2i", 0.4912, 0.7759, 0.086], ["Se", "2i", 0.0631, 0.2142, 0.4057], ["Se", "2i", 0.1036, 0.2157, 0.8792], ["Se", "2i", 0.4758, 0.8173, 0.8646], ["Se", "2i", 0.4909, 0.2526, 0.6762]]}}, "measured": ["Measured at an unlisted temperature: a = 6.445 Å, b = 6.450 Å, c = 12.481 Å, α = 99.25°, β = 99.44° and γ = 103.16° (Zeitschrift für Naturforschung B 32, 1346, 1977; COD 7221206). The relaxed volume is 1.9% larger. In the measured cell, the relaxed fractional coordinates put every atom within 0.07 Å of its measured place."], "notes_on_the_results": {"notes": ["Relaxed KSbSe₂: space group P-1, 16 atoms in the primitive cell, 31.07 Å³ per atom, 4.26 g/cm³", "Neighbours: K1 and K2 have 7 Se at 3.24 to 3.81 Å. Sb1 and Sb2 have 4 Se at 2.57 to 3.03 Å [SbSe₄, with angles of 87 to 178°]. Se1 has 2 Sb at 2.57 and 3.03 Å and 4 K (3 at 3.24 to 3.34 and 1 at 3.81 Å). Se2 and Se3 have 2 Sb at 2.57 to 2.84 Å (92° apart) and 3 K at 3.33 to 3.46 Å. Se4 has 2 Sb at 2.58 and 2.99 Å (89° apart) and 4 K at 3.30 to 3.69 Å. The shortest K–K distance is 3.89 Å, K–Sb 3.89 Å and Sb–Sb 3.90 Å.", "Formation energy: −0.761 eV per atom, from bcc K (space group Im-3m), rhombohedral Sb (space group R-3m) and trigonal Se (space group P3_121).", "Magnetism: no moments survive from a start with parallel spins.", "Band gap (SCAN): 1.63 eV, indirect, from the zone-boundary point k = (0, 0.5, 0) to a point near k = (−0.49, 0.47, 0.18). The least direct gap is 1.64 eV, at a point near k = (−0.48, 0.48, 0.09). Here k is in the reciprocal axes of the conventional cell."]}, "run_times": {"this_calculation": ["VASP, SCAN single point (16 atoms, 12 k-points, spin-polarised, light settings): 93 min on 4 vCPUs (AMD EPYC).", "VASP, SCAN single point (16 atoms, 40 k-points): 5.5 min on 16 vCPUs (AMD EPYC).", "The learned potential PET-OMat, finite-difference Hessian to precondition DFT's relaxation (16 atoms): 8 s on 4 vCPUs (AMD EPYC).", "VASP, SCAN relaxation (16 atoms, 12 k-points, 8 steps): 20 min on 16 vCPUs (AMD EPYC).", "VASP, SCAN single point with band energies (16 atoms, 24 k-points, bands at 237 k-points): 34 min on 16 vCPUs (AMD EPYC).", "Together these used 22 vCPU-hours."]}}